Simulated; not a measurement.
{"formula": "ScMn2Al4", "space_group": "I4/mmm", "property": "orbital make-up of the electronic states", "method": {"name": "r²SCAN, with Löwdin's projections of the states", "program": "our DFT code", "known_error": "In our tests on 61 crystals, our DFT code and VASP agreed within 0.05 eV on a centre and 1 point on a share nine times in ten, but another choice of orbitals often changes a share by 10 to 60% of itself, and typically moves a centre by 0.1 eV, or by 0.3 for an early metal's d and 0.7 for a metal's p."}, "notes": ["Our DFT code projects the states on free atoms' orbitals, made orthogonal by Löwdin's method, and our own script averages over energy, so counts and shares are approximate.", "A shell's centre is the mean energy of the middle 80% of its filled states, over all its element's atoms, and its marks are the means around their 10% and 90% points. Its count includes its share of the bonds, so a formally empty shell has one too.", "Energies are from the Fermi level, and states are counted down to −12 eV, or −17 for Sc 3d and Al 3p. A shell may have gaps between its marks, so its centre is a mean and needn't be a level. Weight in a distant band can pull a mark far out, and the centre too.", "Densities of states are of both spins, and are converged to about 5%, except beside narrow peaks and in dips. Those at the Fermi level are averaged over about 0.1 eV, so beside a steep edge they take in its tail.", "The rest of the states lies in shells that aren't named, such as most elements' outer s, or in no orbital, as between the atoms. Most metals' empty p shells aren't projected on, so their neighbours' counts and shares take in part of that weight.", "The d shell of Sc is wide enough to take in part of the neighbours' states, so its weight in the filled states and at the Fermi level can be too high.", "The remaining notes are on the crystal's structure and ground state.", "r²SCAN can give a metal moments that are too large, or that the real one lacks, and can choose the wrong order."], "caution": "The crystal's structure or ground state is in some doubt; see the notes after the results.", "structure": {"cell": {"a": 6.534, "c": 5.134}, "sites": [["Sc", "2a", 0, 0, 0], ["Mn", "4d", 0, 0.5, 0.25], ["Al", "8h", 0.3022, 0.3022, 0]], "relaxed_in": "r²SCAN", "starting_structure": "a calculated one from the Alexandria database"}, "values": {"filled_shells": {"Sc 3d": {"electrons_per_atom": 2.0, "centre_eV": -1.82, "lower_mark_eV": -5.5, "upper_mark_eV": -0.2}, "Mn 3d": {"electrons_per_atom": 5.8, "centre_eV": -2.21, "lower_mark_eV": -4.0, "upper_mark_eV": -0.6}, "Al 3p": {"electrons_per_atom": 2.4, "centre_eV": -3.38, "lower_mark_eV": -7.1, "upper_mark_eV": -0.8}}, "states_at_the_fermi_level_per_eV_per_atom": 0.51, "mean_states_per_eV_per_atom_in_ranges_from_the_fermi_level": {"−1.5 to 0 eV": 0.68, "−0.3 to 0 eV": 0.57, "0 to 0.3 eV": 0.5, "0 to 1.5 eV": 0.52}, "shares_at_the_fermi_level_percent": {"Mn 3d": 41, "Sc 3d": 26, "Al 3p": 24, "the rest": 8}, "states_at_the_fermi_level_per_eV_per_atom_of_its_element": {"Sc 3d": 0.94, "Mn 3d": 0.74, "Al 3p": 0.22}}, "ground_state": {"method": "r²SCAN", "program": "our DFT code", "energy_above_hull_meV_per_atom": 57, "magnetic_order": "antiferromagnetic"}, "notes_on_the_results": {"notes": ["Within 1.5 eV of the Fermi level the density of states, per eV and atom and averaged over about 0.1 eV, is highest (1.13) at −1.40 eV. Within 1.5 eV of the Fermi level it is lowest (0.36) at +1.40 eV.", "The remaining notes are on the crystal's structure and ground state.", "The crystal's relaxation began in space group Immm with 7 atoms in the primitive cell, and ended within 0.03 Å of the higher symmetry of space group I4/mmm.", "In its magnetic order, a distortion strains the crystal by up to 0.4% and shifts atoms by up to 0.01 Å, which is averaged out in the structure that is given."]}, "run_times": {"this_property": ["Our DFT code, r²SCAN single point with density of states (14 atoms, 256 k-points, 1,575-point k-mesh for the density of states, spin-polarised): 35 s on 16 vCPUs (AMD EPYC)."]}}